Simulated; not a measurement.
{"formula": "Na4P4O12·4H2O", "space_group": "P-1", "property": "electric field gradients and quadrupole couplings", "method": {"name": "r²SCAN", "program": "dft", "known_error": "In our tests on 74 crystals, 83 quadrupole couplings of various elements lay typically 10% from the measured ones, and within 25% four times in five, though small ones can be far off."}, "notes": ["The gradients are for atoms at rest. Vzz is the tensor's principal value of largest size. A coupling is the size of eQVzz/h, for the isotope's tabulated quadrupole moment Q (Stone, IAEA, INDC(NDS)-0833, 2021). A site's number counts its element's sites in the structure's order.", "Our tests had no ²H. Where water or a CH₃, NH₃ or NH₄ group turns, a measured coupling is an average, and can be far smaller.", "The remaining notes are on the crystal's structure and ground state.", "A real form can lie above another if it is made at high pressure or temperature. DFT can also misrank two forms, as r²SCAN puts rutile above anatase, and hcp Co above bcc.", "The gap in r²SCAN is typically 20 to 30% too narrow, by our tests."], "caution": "Some of these results are doubtful; see the notes after them.", "values": {"sites": {"Na1": {"Vzz_1e21_V_per_m2": -1.23, "asymmetry": 0.84, "Vzz_axis": "towards a neighbouring O", "isotope": "23Na", "quadrupole_coupling_size_MHz": 3.09, "highest_NQR_line_MHz": 1.71}, "Na2": {"Vzz_1e21_V_per_m2": 0.196, "asymmetry": 0.62, "Vzz_axis": "at 60° to its shortest bond (to O)", "isotope": "23Na", "quadrupole_coupling_size_MHz": 0.492, "highest_NQR_line_MHz": 0.261}, "H1": {"Vzz_1e21_V_per_m2": 3.71, "asymmetry": 0.1, "isotope": "2H", "quadrupole_coupling_size_MHz": 0.256, "highest_NQR_line_MHz": 0.199}, "H2": {"Vzz_1e21_V_per_m2": 3.48, "asymmetry": 0.12, "isotope": "2H", "quadrupole_coupling_size_MHz": 0.241, "highest_NQR_line_MHz": 0.188}, "H3": {"Vzz_1e21_V_per_m2": 4.08, "asymmetry": 0.11, "isotope": "2H", "quadrupole_coupling_size_MHz": 0.282, "highest_NQR_line_MHz": 0.219}, "H4": {"Vzz_1e21_V_per_m2": 3.7, "asymmetry": 0.12, "isotope": "2H", "quadrupole_coupling_size_MHz": 0.255, "highest_NQR_line_MHz": 0.199}, "P1": {"Vzz_1e21_V_per_m2": -8.5, "asymmetry": 0.54}, "P2": {"Vzz_1e21_V_per_m2": -7.92, "asymmetry": 0.65}, "O1": {"Vzz_1e21_V_per_m2": 7.68, "asymmetry": 0.1, "isotope": "17O", "quadrupole_coupling_size_MHz": 4.76, "highest_NQR_line_MHz": 1.42}, "O2": {"Vzz_1e21_V_per_m2": -13.2, "asymmetry": 0.85, "isotope": "17O", "quadrupole_coupling_size_MHz": 8.18, "highest_NQR_line_MHz": 2.21}, "O3": {"Vzz_1e21_V_per_m2": 7.78, "asymmetry": 0.21, "isotope": "17O", "quadrupole_coupling_size_MHz": 4.82, "highest_NQR_line_MHz": 1.43}, "O4": {"Vzz_1e21_V_per_m2": 8.09, "asymmetry": 0.08, "isotope": "17O", "quadrupole_coupling_size_MHz": 5.01, "highest_NQR_line_MHz": 1.5}, "O5": {"Vzz_1e21_V_per_m2": 7.74, "asymmetry": 0.13, "isotope": "17O", "quadrupole_coupling_size_MHz": 4.79, "highest_NQR_line_MHz": 1.43}, "O6": {"Vzz_1e21_V_per_m2": -14.6, "asymmetry": 0.8, "isotope": "17O", "quadrupole_coupling_size_MHz": 9.02, "highest_NQR_line_MHz": 2.47}, "O7": {"Vzz_1e21_V_per_m2": 12.9, "asymmetry": 0.46, "isotope": "17O", "quadrupole_coupling_size_MHz": 7.99, "highest_NQR_line_MHz": 2.31}, "O8": {"Vzz_1e21_V_per_m2": 13.6, "asymmetry": 0.26, "isotope": "17O", "quadrupole_coupling_size_MHz": 8.44, "highest_NQR_line_MHz": 2.5}}}, "structure": {"cell": {"a": 6.319, "b": 6.64, "c": 9.478, "alpha": 93.38, "beta": 103.51, "gamma": 107.63}, "sites": [["Na", "2i", 0.0709, 0.1696, 0.3683], ["Na", "2i", 0.2592, 0.4435, 0.0938], ["H", "2i", 0.1706, 0.8711, 0.0682], ["H", "2i", 0.2084, 0.7854, 0.926], ["H", "2i", 0.2108, 0.3402, 0.7724], ["H", "2i", 0.3295, 0.1932, 0.8469], ["P", "2i", 0.2475, 0.7266, 0.4103], ["P", "2i", 0.489, 0.9019, 0.7142], ["O", "2i", 0.0716, 0.8316, 0.4179], ["O", "2i", 0.1447, 0.7379, 0.0076], ["O", "2i", 0.1773, 0.5122, 0.3257], ["O", "2i", 0.3006, 0.9055, 0.7831], ["O", "2i", 0.2957, 0.1263, 0.1985], ["O", "2i", 0.3269, 0.3392, 0.8594], ["O", "2i", 0.3904, 0.7186, 0.5741], ["O", "2i", 0.4556, 0.8806, 0.356]], "relaxed_in": "r²SCAN", "starting_structure": "a measured one from the Crystallography Open Database"}, "ground_state": {"method": "r²SCAN", "program": "dft", "energy_above_hull_meV_per_atom": 31, "magnetic_order": "none"}, "notes_on_the_results": {"notes": ["Where the asymmetry is near 1, Vzz's sign and axis say little.", "The remaining notes are on the crystal's structure and ground state.", "The crystal lies 31 meV per atom above another structure of this formula, a measured one (COD 8000213) in space group P2_1/c."]}, "run_times": {"this_property": ["r²SCAN single point with electric field gradients (32 atoms, 120 k-points): 17 s on 16 vCPUs (AMD EPYC)."]}}